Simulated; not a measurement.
{"material": "amorphous Sr₀.₈Al₀.₂O₁.₁ on Si₃Ge", "family": "amorphous insulators on silicon, germanium and other cubic channels", "design": {"channel": "Si3Ge", "host": "Sr", "guest": "Al", "share": 0.2, "nitrogen": 0}, "what": "one periodic stack of amorphous Sr₀.₈Al₀.₂O₁.₁ and Si₃Ge(001), with two interfaces", "formula": "Al12Sr48Ge24O82Si64", "method": "A stack is periodic, with two abrupt interfaces on Si₃Ge(001), and has no native oxide, interlayer, hydrogen or fixed charge. The insulator has just enough extra anions to take the electrons of the faces' cut bonds. The channel is an unstrained, ordered cell of eight atoms, and not a random alloy. The insulator was melted and quenched between the faces by the learned potential PET-MAD, with every mass set to 25 u, under restraints that keep the channel whole, its back bonds free of anions, the anions apart and the film unpolarised. Then r²SCAN relaxed it for up to about eight steps at one k-point, with the channel's inner planes held, and lined up the two sides by the potentials at their atoms. The insulator's edges are medians over 6 cells of the glass alone, which PET-MAD quenched and r²SCAN relaxed. They are from PBE0 with 1/ε∞ of exact exchange, in one snapshot of PET-MAD's zero-point and 300 K vibrations. The channel's edges are HSE06's at r²SCAN's lattice, with the valence edge raised as spin–orbit coupling raises r²SCAN's. The code is our DFT code, but for the channel's lattice and spin–orbit shift and the glass's ε∞, which are VASP's.", "check_against_measurements": {"summary": "This method failed its check, against internal photoemission from one group on 12 channels and photoemission from seven groups on silicon. Between channels, a change in the insulator's conduction edge over the channel's valence edge was 0.68 eV off (root mean square), where 0.5 was allowed and predicting no change gives 0.70. A change of insulator was 0.69 eV off for electrons, against 0.64, and 0.87 for holes, against 0.92. Without silica, both were about twice as far off as predicting no change. Against internal photoemission, the conduction edges of insulators other than silica lay 0.5 eV too low on silicon, on average, and 0.5 eV too high on germanium. Barriers for holes were 0.7 eV too high on average, and Al₂O₃'s and HfO₂'s on silicon 0.9 to 2.3 eV too high. Nine of the alloy channels weren't compared, SiGe among them. The channel's gap, which the barrier for electrons subtracts, is unchecked, as are the density, the permittivity and the bonds.", "properties": {}}, "caveats": ["The potential feels no long-range field, and it sets where the ions near the interface end up, and so the interface's dipole. Melting eight pairs again in r²SCAN moved their mean barriers by up to 0.7 eV, and the standard errors leave that out.", "A stack has a gap if r²SCAN gives it over 0.3 eV at its one k-point. The others are averaged in, and the mean is unsound if they are the majority.", "By our own rule, a cell is partly crystallised if its cations' strongest Bragg peak is over half a perfect crystal's. Glassy ones have 0.15 to 0.4 of it, and some lie between.", "The hybrid's gaps of these glasses can miss those of real films by about 2 eV either way. Silica's is 9.9 eV against a measured 8.9 (Afanas'ev and Stesmans, 2000)."], "this_stack": {"electron_barrier_ev": 1.229, "hole_barrier_ev": 2.828, "r2scan_gap_at_one_k_point_ev": 0.752}, "mean_of_all_stacks": {"electron_barrier_ev": 1.481, "hole_barrier_ev": 2.576, "percent_with_a_gap": 100.0}, "partly_crystallised": false, "strongest_bragg_peak_of_the_cations": 0.172, "mean_atom_of_the_channel_faces": {"bonds_to_insulator_anions": 2.062, "bonds_to_insulator_cations": 0.0, "bonds_along_the_face": 0.0, "share_with_under_four_bonds": 0.0}, "largest_force_left_ev_angstrom": 0.258, "quench_ps": 13.8, "structure_from_learned_potential": {"lattice_angstrom": [[10.99, 0.0, 0.0], [0.0, 10.99, 0.0], [0.0, 0.0, 36.032]], "sites_fractional": [["Si", 0.0364, 0.0301, 0.3864], ["Si", 0.2433, 0.2363, 0.3823], ["Si", 0.9746, 0.4887, 0.3878], ["Si", 0.2851, 0.7709, 0.3804], ["Si", 0.4782, 0.9889, 0.3822], ["Si", 0.7818, 0.2676, 0.3854], ["Si", 0.532, 0.532, 0.384], ["Si", 0.7202, 0.7435, 0.3947], ["Ge", 0.1237, 0.3818, 0.3482], ["Si", 0.3763, 0.1279, 0.3426], ["Ge", 0.1246, 0.8722, 0.3468], ["Si", 0.3958, 0.6358, 0.3429], ["Ge", 0.627, 0.3702, 0.3474], ["Si", 0.891, 0.1323, 0.3465], ["Ge", 0.6324, 0.8787, 0.3464], ["Si", 0.871, 0.6349, 0.3476], ["Si", 0.0058, 0.2557, 0.3059], ["Ge", 0.2493, 0.0002, 0.3052], ["Si", 0.9985, 0.7472, 0.307], ["Ge", 0.2559, 0.5055, 0.3074], ["Si", 0.5025, 0.2511, 0.3058], ["Ge", 0.758, 0.0065, 0.3071], ["Si", 0.5102, 0.759, 0.304], ["Ge", 0.7541, 0.503, 0.307], ["Si", 0.1236, 0.1264, 0.2669], ["Si", 0.3764, 0.3736, 0.2669], ["Si", 0.1236, 0.6264, 0.2669], ["Si", 0.3764, 0.8736, 0.2669], ["Si", 0.6236, 0.1264, 0.2669], ["Si", 0.8764, 0.3736, 0.2669], ["Si", 0.6236, 0.6264, 0.2669], ["Si", 0.8764, 0.8736, 0.2669], ["Si", 0.9986, 0.0014, 0.2296], ["Si", 0.2514, 0.2486, 0.2296], ["Si", 0.9986, 0.5014, 0.2296], ["Si", 0.2514, 0.7486, 0.2296], ["Si", 0.4986, 0.0014, 0.2296], ["Si", 0.7514, 0.2486, 0.2296], ["Si", 0.4986, 0.5014, 0.2296], ["Si", 0.7514, 0.7486, 0.2296], ["Ge", 0.1236, 0.3736, 0.1915], ["Si", 0.3764, 0.1264, 0.1915], ["Ge", 0.1236, 0.8736, 0.1915], ["Si", 0.3764, 0.6264, 0.1915], ["Ge", 0.6236, 0.3736, 0.1915], ["Si", 0.8764, 0.1264, 0.1915], ["Ge", 0.6236, 0.8736, 0.1915], ["Si", 0.8764, 0.6264, 0.1915], ["Si", 0.9986, 0.2486, 0.1525], ["Ge", 0.2514, 0.0014, 0.1525], ["Si", 0.9986, 0.7486, 0.1525], ["Ge", 0.2514, 0.5014, 0.1525], ["Si", 0.4986, 0.2486, 0.1525], ["Ge", 0.7514, 0.0014, 0.1525], ["Si", 0.4986, 0.7486, 0.1525], ["Ge", 0.7514, 0.5014, 0.1525], ["Si", 0.1236, 0.1264, 0.1144], ["Si", 0.3764, 0.3736, 0.1144], ["Si", 0.1236, 0.6264, 0.1144], ["Si", 0.3764, 0.8736, 0.1144], ["Si", 0.6236, 0.1264, 0.1144], ["Si", 0.8764, 0.3736, 0.1144], ["Si", 0.6236, 0.6264, 0.1144], ["Si", 0.8764, 0.8736, 0.1144], ["Si", 0.0074, 0.9921, 0.0785], ["Si", 0.2475, 0.2526, 0.0772], ["Si", 0.9972, 0.5023, 0.0762], ["Si", 0.2521, 0.7482, 0.0757], ["Si", 0.4986, 0.001, 0.0763], ["Si", 0.7493, 0.2499, 0.077], ["Si", 0.4988, 0.5014, 0.0766], ["Si", 0.7508, 0.7477, 0.0766], ["Ge", 0.1186, 0.3748, 0.0375], ["Si", 0.3727, 0.1298, 0.04], ["Ge", 0.1228, 0.8654, 0.036], ["Si", 0.3783, 0.6275, 0.0372], ["Ge", 0.6176, 0.3687, 0.0378], ["Si", 0.8824, 0.1198, 0.0449], ["Ge", 0.6206, 0.8693, 0.0382], ["Si", 0.8771, 0.6273, 0.0371], ["Si", 0.0095, 0.2197, 0.0044], ["Ge", 0.2364, 0.0171, 0.0], ["Si", 0.9788, 0.7644, 0.9959], ["Ge", 0.2618, 0.4914, 0.9973], ["Si", 0.4663, 0.2707, 0.0003], ["Ge", 0.7775, 0.9835, 0.0052], ["Si", 0.5192, 0.7274, 0.9977], ["Ge", 0.7313, 0.5127, 0.9992], ["Al", 0.9187, 0.9992, 0.7835], ["O", 0.607, 0.5393, 0.6217], ["O", 0.1098, 0.0465, 0.6635], ["O", 0.4753, 0.7796, 0.9583], ["O", 0.3715, 0.8868, 0.3962], ["Sr", 0.7196, 0.2453, 0.9378], ["O", 0.3873, 0.467, 0.5028], ["O", 0.8869, 0.3713, 0.5363], ["O", 0.7989, 0.7202, 0.5475], ["O", 0.3769, 0.1308, 0.6743], ["Sr", 0.0696, 0.1578, 0.9187], ["Sr", 0.2166, 0.4296, 0.7338], ["Sr", 0.7728, 0.5185, 0.575], ["O", 0.8687, 0.0957, 0.4898], ["O", 0.6012, 0.7476, 0.7069], ["O", 0.8741, 0.38, 0.4007], ["O", 0.3303, 0.8983, 0.4966], ["O", 0.0263, 0.7077, 0.9573], ["Sr", 0.4886, 0.9925, 0.543], ["O", 0.7399, 0.2071, 0.4241], ["Sr", 0.1028, 0.2209, 0.8065], ["O", 0.066, 0.2743, 0.7038], ["O", 0.0363, 0.431, 0.7874], ["O", 0.2006, 0.6361, 0.778], ["Sr", 0.2963, 0.5904, 0.6501], ["O", 0.6649, 0.5978, 0.3955], ["O", 0.0542, 0.9122, 0.5005], ["Sr", 0.5246, 0.9996, 0.9476], ["O", 0.9949, 0.9883, 0.4287], ["O", 0.2498, 0.704, 0.4192], ["Al", 0.1939, 0.8395, 0.5143], ["Sr", 0.7223, 0.9863, 0.4432], ["O", 0.7806, 0.9257, 0.7981], ["Sr", 0.7531, 0.5736, 0.4584], ["Sr", 0.9313, 0.9711, 0.6348], ["O", 0.0265, 0.3634, 0.8938], ["Sr", 0.2736, 0.7552, 0.9292], ["O", 0.9401, 0.6619, 0.7676], ["O", 0.3919, 0.7942, 0.6478], ["Sr", 0.8975, 0.4316, 0.8457], ["O", 0.9756, 0.535, 0.6104], ["Sr", 0.2186, 0.0747, 0.7229], ["O", 0.9708, 0.9967, 0.8848], ["O", 0.5884, 0.6275, 0.5059], ["O", 0.485, 0.1463, 0.8115], ["Sr", 0.6439, 0.5351, 0.6877], ["Al", 0.015, 0.0468, 0.4761], ["Sr", 0.3606, 0.6534, 0.5463], ["Al", 0.3973, 0.2731, 0.7963], ["O", 0.0195, 0.7755, 0.6287], ["O", 0.6224, 0.6282, 0.9856], ["O", 0.735, 0.3524, 0.7175], ["Sr", 0.9937, 0.4743, 0.9499], ["O", 0.5115, 0.0564, 0.4209], ["Al", 0.5447, 0.4707, 0.5095], ["O", 0.1904, 0.1157, 0.8636], ["O", 0.9365, 0.2672, 0.9686], ["Sr", 0.8369, 0.946, 0.5371], ["O", 0.6586, 0.8862, 0.5037], ["Sr", 0.7998, 0.8126, 0.7154], ["Sr", 0.4083, 0.1649, 0.8724], ["O", 0.0348, 0.6075, 0.8446], ["Sr", 0.4961, 0.2875, 0.7093], ["O", 0.6143, 0.1008, 0.7337], ["Sr", 0.8439, 0.147, 0.7122], ["Sr", 0.5282, 0.2827, 0.4378], ["O", 0.6051, 0.1057, 0.8948], ["Sr", 0.2157, 0.4765, 0.8765], ["Sr", 0.352, 0.2871, 0.5426], ["O", 0.5707, 0.405, 0.5557], ["O", 0.8351, 0.7518, 0.4241], ["O", 0.2175, 0.5324, 0.952], ["O", 0.3416, 0.3453, 0.8379], ["Al", 0.3519, 0.2041, 0.631], ["O", 0.6521, 0.399, 0.4815], ["Sr", 0.2486, 0.9272, 0.6203], ["Al", 0.0542, 0.5903, 0.7955], ["Sr", 0.4257, 0.6885, 0.74], ["O", 0.8802, 0.8699, 0.987], ["O", 0.7303, 0.0491, 0.9643], ["Sr", 0.3019, 0.7627, 0.8265], ["Sr", 0.9282, 0.4648, 0.7223], ["O", 0.6156, 0.8034, 0.4218], ["Sr", 0.5949, 0.7636, 0.6282], ["O", 0.0985, 0.5982, 0.6856], ["O", 0.6974, 0.5137, 0.8526], ["Sr", 0.3112, 0.0829, 0.4585], ["O", 0.2051, 0.8216, 0.5629], ["Sr", 0.7015, 0.2307, 0.5231], ["O", 0.5389, 0.781, 0.565], ["Sr", 0.6306, 0.634, 0.9083], ["Sr", 0.0235, 0.3362, 0.5886], ["Sr", 0.6873, 0.1622, 0.6277], ["O", 0.4866, 0.303, 0.6281], ["O", 0.7071, 0.0753, 0.5712], ["O", 0.0569, 0.9809, 0.8094], ["O", 0.1991, 0.2693, 0.6307], ["Sr", 0.0465, 0.7538, 0.4423], ["O", 0.3412, 0.8961, 0.7419], ["Sr", 0.6794, 0.2463, 0.7802], ["Al", 0.1042, 0.9827, 0.8564], ["O", 0.3041, 0.286, 0.4204], ["Al", 0.6484, 0.7538, 0.5308], ["O", 0.9338, 0.2063, 0.6361], ["O", 0.373, 0.6322, 0.8769], ["O", 0.7559, 0.7794, 0.8795], ["O", 0.2795, 0.2392, 0.7648], ["Al", 0.0809, 0.2054, 0.6597], ["O", 0.2913, 0.9802, 0.956], ["O", 0.9591, 0.9581, 0.737], ["O", 0.4989, 0.3752, 0.7752], ["O", 0.8475, 0.6303, 0.6773], ["O", 0.4009, 0.4987, 0.701], ["O", 0.1766, 0.8509, 0.8737], ["Sr", 0.5391, 0.9596, 0.7805], ["O", 0.17, 0.6846, 0.5008], ["O", 0.3673, 0.3714, 0.9878], ["O", 0.1166, 0.129, 0.9878], ["Sr", 0.0276, 0.6909, 0.5642], ["O", 0.358, 0.4947, 0.5912], ["O", 0.8899, 0.1604, 0.7847], ["O", 0.5212, 0.2135, 0.9636], ["Al", 0.5034, 0.4383, 0.6012], ["Sr", 0.9426, 0.3085, 0.4721], ["O", 0.0215, 0.5247, 0.4301], ["O", 0.1139, 0.169, 0.4813], ["O", 0.7379, 0.9773, 0.6636], ["Sr", 0.4974, 0.5202, 0.8271], ["Sr", 0.7474, 0.7115, 0.8144], ["O", 0.4663, 0.5108, 0.4235], ["Sr", 0.5049, 0.9532, 0.6907], ["Sr", 0.4463, 0.7582, 0.4558], ["O", 0.7667, 0.4745, 0.9524], ["Sr", 0.7605, 0.9909, 0.8654], ["Sr", 0.9701, 0.7705, 0.892], ["O", 0.15, 0.1242, 0.3962], ["O", 0.4715, 0.175, 0.5012], ["Sr", 0.2573, 0.4965, 0.4471], ["Al", 0.9839, 0.6341, 0.6507], ["O", 0.5186, 0.731, 0.801], ["Sr", 0.1071, 0.779, 0.7333], ["O", 0.3636, 0.1097, 0.5913]]}, "structure_after_r2scan": {"lattice_angstrom": [[10.99, 0.0, 0.0], [0.0, 10.99, 0.0], [0.0, 0.0, 36.032]], "sites_fractional": [["Si", 0.0269, 0.0306, 0.3852], ["Si", 0.2343, 0.2359, 0.3793], ["Si", 0.9682, 0.4862, 0.3855], ["Si", 0.2747, 0.7686, 0.3791], ["Si", 0.4672, 0.9909, 0.3809], ["Si", 0.7728, 0.2683, 0.3826], ["Si", 0.5255, 0.5281, 0.3799], ["Si", 0.7162, 0.74, 0.3886], ["Ge", 0.1162, 0.3816, 0.3465], ["Si", 0.3708, 0.1303, 0.3413], ["Ge", 0.1149, 0.8708, 0.3464], ["Si", 0.3867, 0.6349, 0.3418], ["Ge", 0.6212, 0.3684, 0.3446], ["Si", 0.8851, 0.1326, 0.3453], ["Ge", 0.6249, 0.8839, 0.3463], ["Si", 0.8672, 0.636, 0.3465], ["Si", 0.0029, 0.2532, 0.3048], ["Ge", 0.2459, 0.9971, 0.3051], ["Si", 0.9954, 0.7447, 0.3058], ["Ge", 0.2527, 0.5032, 0.3064], ["Si", 0.4995, 0.2483, 0.3043], ["Ge", 0.755, 0.0054, 0.3062], ["Si", 0.5072, 0.7581, 0.3041], ["Ge", 0.753, 0.5017, 0.306], ["Si", 0.1236, 0.1264, 0.2669], ["Si", 0.3764, 0.3736, 0.2669], ["Si", 0.1236, 0.6264, 0.2669], ["Si", 0.3764, 0.8736, 0.2669], ["Si", 0.6236, 0.1264, 0.2669], ["Si", 0.8764, 0.3736, 0.2669], ["Si", 0.6236, 0.6264, 0.2669], ["Si", 0.8764, 0.8736, 0.2669], ["Si", 0.9986, 0.0014, 0.2296], ["Si", 0.2514, 0.2486, 0.2296], ["Si", 0.9986, 0.5014, 0.2296], ["Si", 0.2514, 0.7486, 0.2296], ["Si", 0.4986, 0.0014, 0.2296], ["Si", 0.7514, 0.2486, 0.2296], ["Si", 0.4986, 0.5014, 0.2296], ["Si", 0.7514, 0.7486, 0.2296], ["Ge", 0.1236, 0.3736, 0.1915], ["Si", 0.3764, 0.1264, 0.1915], ["Ge", 0.1236, 0.8736, 0.1915], ["Si", 0.3764, 0.6264, 0.1915], ["Ge", 0.6236, 0.3736, 0.1915], ["Si", 0.8764, 0.1264, 0.1915], ["Ge", 0.6236, 0.8736, 0.1915], ["Si", 0.8764, 0.6264, 0.1915], ["Si", 0.9986, 0.2486, 0.1525], ["Ge", 0.2514, 0.0014, 0.1525], ["Si", 0.9986, 0.7486, 0.1525], ["Ge", 0.2514, 0.5014, 0.1525], ["Si", 0.4986, 0.2486, 0.1525], ["Ge", 0.7514, 0.0014, 0.1525], ["Si", 0.4986, 0.7486, 0.1525], ["Ge", 0.7514, 0.5014, 0.1525], ["Si", 0.1236, 0.1264, 0.1144], ["Si", 0.3764, 0.3736, 0.1144], ["Si", 0.1236, 0.6264, 0.1144], ["Si", 0.3764, 0.8736, 0.1144], ["Si", 0.6236, 0.1264, 0.1144], ["Si", 0.8764, 0.3736, 0.1144], ["Si", 0.6236, 0.6264, 0.1144], ["Si", 0.8764, 0.8736, 0.1144], ["Si", 0.0056, 0.9929, 0.0781], ["Si", 0.2465, 0.2521, 0.0773], ["Si", 0.9979, 0.5017, 0.0759], ["Si", 0.2509, 0.7488, 0.0756], ["Si", 0.4983, 0.0016, 0.0759], ["Si", 0.7502, 0.2484, 0.077], ["Si", 0.4986, 0.5015, 0.0768], ["Si", 0.7493, 0.7498, 0.0759], ["Ge", 0.1184, 0.372, 0.0369], ["Si", 0.3701, 0.1296, 0.0399], ["Ge", 0.1233, 0.868, 0.0355], ["Si", 0.3753, 0.6255, 0.0374], ["Ge", 0.6186, 0.3689, 0.0386], ["Si", 0.8785, 0.1165, 0.0434], ["Ge", 0.6203, 0.873, 0.0362], ["Si", 0.8768, 0.6278, 0.0369], ["Si", 0.0072, 0.2171, 0.0038], ["Ge", 0.2348, 0.0203, 0.9983], ["Si", 0.9801, 0.7642, 0.9961], ["Ge", 0.2647, 0.4855, 0.9968], ["Si", 0.4681, 0.2703, 0.0018], ["Ge", 0.7793, 0.9825, 0.0005], ["Si", 0.5141, 0.7268, 0.9982], ["Ge", 0.7285, 0.514, 0.9999], ["Al", 0.8878, 0.9932, 0.7811], ["O", 0.5807, 0.5438, 0.6208], ["O", 0.0948, 0.0398, 0.6695], ["O", 0.4672, 0.7737, 0.9581], ["O", 0.3613, 0.8866, 0.3909], ["Sr", 0.7135, 0.2469, 0.938], ["O", 0.3584, 0.4676, 0.5021], ["O", 0.8599, 0.3623, 0.5404], ["O", 0.7594, 0.7297, 0.5525], ["O", 0.3601, 0.1296, 0.6748], ["Sr", 0.0495, 0.1529, 0.917], ["Sr", 0.1881, 0.4326, 0.7324], ["Sr", 0.7441, 0.5188, 0.5743], ["O", 0.8365, 0.0992, 0.4874], ["O", 0.572, 0.7426, 0.7112], ["O", 0.8657, 0.3792, 0.3978], ["O", 0.2902, 0.9133, 0.4961], ["O", 0.0324, 0.7065, 0.9579], ["Sr", 0.4523, 0.0021, 0.5431], ["O", 0.7236, 0.206, 0.4202], ["Sr", 0.0714, 0.2197, 0.8026], ["O", 0.0348, 0.2708, 0.7074], ["O", 0.0036, 0.4293, 0.79], ["O", 0.1711, 0.6311, 0.7795], ["Sr", 0.274, 0.6002, 0.6508], ["O", 0.6601, 0.5932, 0.3862], ["O", 0.0187, 0.9225, 0.5015], ["Sr", 0.5206, 0.9966, 0.9486], ["O", 0.9807, 0.9923, 0.4274], ["O", 0.2434, 0.7095, 0.4194], ["Al", 0.1577, 0.851, 0.5159], ["Sr", 0.7134, 0.9773, 0.4393], ["O", 0.7544, 0.9159, 0.7974], ["Sr", 0.6877, 0.5977, 0.4543], ["Sr", 0.9043, 0.9461, 0.655], ["O", 0.0089, 0.3606, 0.8964], ["Sr", 0.2611, 0.7525, 0.9303], ["O", 0.9103, 0.6593, 0.7707], ["O", 0.3717, 0.7997, 0.6471], ["Sr", 0.8765, 0.4316, 0.8507], ["O", 0.9417, 0.5359, 0.6134], ["Sr", 0.2138, 0.0727, 0.725], ["O", 0.9466, 0.9985, 0.8805], ["O", 0.5512, 0.6307, 0.5079], ["O", 0.4558, 0.1426, 0.8102], ["Sr", 0.6163, 0.5395, 0.6865], ["Al", 0.9853, 0.0539, 0.4752], ["Sr", 0.3272, 0.6584, 0.5448], ["Al", 0.3721, 0.2756, 0.7974], ["O", 0.0067, 0.7704, 0.6334], ["O", 0.6182, 0.6279, 0.9861], ["O", 0.7049, 0.3572, 0.719], ["Sr", 0.9889, 0.4721, 0.9539], ["O", 0.4958, 0.0419, 0.4226], ["Al", 0.5151, 0.4721, 0.5102], ["O", 0.161, 0.1169, 0.8582], ["O", 0.9292, 0.2645, 0.9688], ["Sr", 0.803, 0.952, 0.5367], ["O", 0.6297, 0.8779, 0.4992], ["Sr", 0.7684, 0.7843, 0.7301], ["Sr", 0.3798, 0.1547, 0.872], ["O", 0.0077, 0.6083, 0.847], ["Sr", 0.4728, 0.2896, 0.711], ["O", 0.5906, 0.099, 0.7342], ["Sr", 0.811, 0.1592, 0.7133], ["Sr", 0.5169, 0.2777, 0.4375], ["O", 0.5816, 0.1064, 0.8935], ["Sr", 0.1957, 0.4719, 0.8788], ["Sr", 0.3253, 0.295, 0.5445], ["O", 0.5394, 0.4065, 0.5561], ["O", 0.825, 0.7526, 0.4208], ["O", 0.2136, 0.5235, 0.9518], ["O", 0.3223, 0.3436, 0.8398], ["Al", 0.325, 0.2064, 0.6328], ["O", 0.6287, 0.4067, 0.4824], ["Sr", 0.223, 0.9322, 0.6217], ["Al", 0.0262, 0.5878, 0.7983], ["Sr", 0.4021, 0.6773, 0.7442], ["O", 0.8821, 0.8669, 0.9833], ["O", 0.7366, 0.0413, 0.9578], ["Sr", 0.2772, 0.7601, 0.8271], ["Sr", 0.8994, 0.4641, 0.7261], ["O", 0.604, 0.7805, 0.4191], ["Sr", 0.5764, 0.7743, 0.6242], ["O", 0.0759, 0.5897, 0.6886], ["O", 0.6756, 0.5112, 0.8564], ["Sr", 0.2782, 0.1007, 0.4593], ["O", 0.1724, 0.8338, 0.5642], ["Sr", 0.6738, 0.2347, 0.5225], ["O", 0.4994, 0.7937, 0.5631], ["Sr", 0.6195, 0.6288, 0.9138], ["Sr", 0.9879, 0.3318, 0.5949], ["Sr", 0.6477, 0.1492, 0.6249], ["O", 0.4554, 0.3089, 0.6284], ["O", 0.6582, 0.0769, 0.5662], ["O", 0.0315, 0.9716, 0.8042], ["O", 0.1685, 0.2627, 0.6345], ["Sr", 0.0319, 0.7489, 0.4429], ["O", 0.3128, 0.8847, 0.7454], ["Sr", 0.6498, 0.2413, 0.7829], ["Al", 0.0783, 0.9814, 0.852], ["O", 0.2968, 0.2867, 0.4172], ["Al", 0.6136, 0.7584, 0.5315], ["O", 0.9056, 0.1861, 0.642], ["O", 0.345, 0.6321, 0.8767], ["O", 0.7384, 0.7774, 0.8831], ["O", 0.2572, 0.2464, 0.7645], ["Al", 0.0546, 0.1948, 0.6643], ["O", 0.287, 0.9815, 0.9538], ["O", 0.9142, 0.9492, 0.7329], ["O", 0.4769, 0.377, 0.7774], ["O", 0.8261, 0.6343, 0.6819], ["O", 0.3765, 0.4994, 0.7014], ["O", 0.1542, 0.8559, 0.8722], ["Sr", 0.5151, 0.9535, 0.781], ["O", 0.1325, 0.6952, 0.5036], ["O", 0.3763, 0.3725, 0.9852], ["O", 0.1132, 0.1288, 0.9852], ["Sr", 0.9975, 0.7, 0.5686], ["O", 0.3288, 0.5013, 0.5911], ["O", 0.8597, 0.1531, 0.7826], ["O", 0.5281, 0.2048, 0.9671], ["Al", 0.4738, 0.4436, 0.6015], ["Sr", 0.9138, 0.3209, 0.4733], ["O", 0.0233, 0.5217, 0.4264], ["O", 0.081, 0.179, 0.4795], ["O", 0.6806, 0.9605, 0.6538], ["Sr", 0.4754, 0.5172, 0.8314], ["Sr", 0.7249, 0.7046, 0.821], ["O", 0.4723, 0.5026, 0.4211], ["Sr", 0.4851, 0.9431, 0.6908], ["Sr", 0.4336, 0.806, 0.4554], ["O", 0.7618, 0.4751, 0.9527], ["Sr", 0.7364, 0.9867, 0.8666], ["Sr", 0.9537, 0.7769, 0.8959], ["O", 0.1439, 0.122, 0.394], ["O", 0.4406, 0.1843, 0.5002], ["Sr", 0.2546, 0.4961, 0.4427], ["Al", 0.9609, 0.6302, 0.6545], ["O", 0.5003, 0.7269, 0.8037], ["Sr", 0.0856, 0.7823, 0.7368], ["O", 0.3343, 0.1166, 0.5919]]}, "definitions": "The barrier for holes is the channel's valence edge less the insulator's, and that for electrons is the insulator's conduction edge less the channel's. By our own rule, the glass's valence edge passes over one filled level for every 20 anions, which in oxides usually puts it 0.2 to 0.7 eV under the highest, and with nitrogen can put it further. Its conduction edge passes over up to as many empty levels that are spread over fewer than ten atoms.", "run_times": ["r²SCAN and HSE06 on the channel's crystal in our DFT code (8 atoms): 120 s on 16 vCPUs (Intel Xeon).", "melt, quench and vibrations of the glass with PET-MAD, 6 runs (105 atoms): 1,555 to 2,218 s each on 4 vCPUs (AMD EPYC).", "r²SCAN relaxation of the glass in our DFT code, 6 runs (105 atoms): 125 to 516 s each on 16 vCPUs (AMD EPYC, Intel Xeon).", "levels of the glass in our DFT code, once with HSE06 and twice with dielectric-dependent PBE0, 6 runs (105 atoms): 268 to 539 s each on 16 vCPUs (AMD EPYC, Intel Xeon).", "melt and quench of the insulator on the channel with PET-MAD, 10 runs (230 atoms): 908 to 1,190 s each on 16 vCPUs (AMD EPYC, Intel Xeon).", "r²SCAN relaxation of the stack in our DFT code, 10 runs (230 atoms): 244 to 304 s each on 16 vCPUs (AMD EPYC, Intel Xeon)."]}